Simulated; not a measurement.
{"formula": "La2SeS", "space_group": "R-3m", "property": "electric field gradients and quadrupole couplings", "method": {"name": "r²SCAN+rVV10", "program": "dft", "known_error": "In our tests on 74 crystals, 83 quadrupole couplings of various elements lay typically 10% from the measured ones, and within 25% four times in five, though small ones can be far off."}, "notes": ["The gradients are for atoms at rest. Vzz is the tensor's principal value of largest size. A coupling is the size of eQVzz/h, for the isotope's tabulated quadrupole moment Q (Stone, IAEA, INDC(NDS)-0833, 2021)."], "caution": "Some of these results are doubtful; see the notes after them.", "structure": {"cell": {"a": 4.212, "c": 20.83}, "sites": [["La", "6c", 0, 0, 0.2437], ["Se", "3a", 0, 0, 0], ["S", "3b", 0, 0, 0.5]], "relaxed_in": "r²SCAN+rVV10", "starting_structure": "a calculated one from the Alexandria database"}, "values": {"sites": {"La": {"Vzz_1e21_V_per_m2": 0.16, "asymmetry": 0.0, "Vzz_axis": "along c", "isotope": "139La", "quadrupole_coupling_size_MHz": 0.781, "highest_NQR_line_MHz": 0.167}, "Se": {"Vzz_1e21_V_per_m2": 0.05, "asymmetry": 0.0}, "S": {"Vzz_1e21_V_per_m2": 0.12, "asymmetry": 0.0, "isotope": "33S", "quadrupole_coupling_size_MHz": 0.2, "highest_NQR_line_MHz": 0.1}}}, "ground_state": {"method": "r²SCAN+rVV10", "program": "dft", "energy_above_hull_meV_per_atom": 0, "magnetic_order": "none"}, "notes_on_the_results": {"notes": ["At Se and S, a coarser mesh of k-points may change the gradient by up to a quarter, or by 0.04 × 10²¹ V/m² where it is small."]}, "run_times": {"this_property": ["r²SCAN+rVV10 single point with electric field gradients, 2 runs (4 atoms): 11 s (4,000 k-points) and 23 s (10,584 k-points) on 16 vCPUs (AMD EPYC)."]}}